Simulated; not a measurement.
{"formula": "Rb3HSe2O8", "space_group": "C2/c", "property": "electric field gradients and quadrupole couplings", "method": {"name": "r²SCAN", "program": "dft", "known_error": "In our tests on 74 crystals, 83 quadrupole couplings of various elements lay typically 10% from the measured ones, and within 25% four times in five, though small ones can be far off."}, "notes": ["The gradients are for atoms at rest. Vzz is the tensor's principal value of largest size. A coupling is the size of eQVzz/h, for the isotope's tabulated quadrupole moment Q (Stone, IAEA, INDC(NDS)-0833, 2021). A site's number counts its element's sites in the structure's order.", "Our tests had no ²H. Where water or a CH₃, NH₃ or NH₄ group turns, a measured coupling is an average, and can be far smaller.", "The remaining notes are on the crystal's structure and ground state.", "The gap in r²SCAN is typically 20 to 30% too narrow, by our tests."], "values": {"sites": {"Rb1": {"Vzz_1e21_V_per_m2": -4.03, "asymmetry": 0.15, "Vzz_axis": "at 45° to its shortest bond (to O)", "isotope": "87Rb", "quadrupole_coupling_size_MHz": 13.0, "highest_NQR_line_MHz": 6.53}, "Rb2": {"Vzz_1e21_V_per_m2": 1.81, "asymmetry": 0.18, "Vzz_axis": "at 69° to its shortest bond (to O)", "isotope": "87Rb", "quadrupole_coupling_size_MHz": 5.85, "highest_NQR_line_MHz": 2.94}, "H": {"Vzz_1e21_V_per_m2": -0.34, "asymmetry": 0.47, "isotope": "2H", "quadrupole_coupling_size_MHz": 0.023, "highest_NQR_line_MHz": 0.02}, "Se": {"Vzz_1e21_V_per_m2": 7.11, "asymmetry": 0.09}, "O1": {"Vzz_1e21_V_per_m2": 15.2, "asymmetry": 0.53, "isotope": "17O", "quadrupole_coupling_size_MHz": 9.4, "highest_NQR_line_MHz": 2.69}, "O2": {"Vzz_1e21_V_per_m2": 17.6, "asymmetry": 0.03, "isotope": "17O", "quadrupole_coupling_size_MHz": 10.9, "highest_NQR_line_MHz": 3.26}, "O3": {"Vzz_1e21_V_per_m2": 17.2, "asymmetry": 0.02, "isotope": "17O", "quadrupole_coupling_size_MHz": 10.7, "highest_NQR_line_MHz": 3.2}, "O4": {"Vzz_1e21_V_per_m2": 17.2, "asymmetry": 0.02, "isotope": "17O", "quadrupole_coupling_size_MHz": 10.7, "highest_NQR_line_MHz": 3.2}}}, "structure": {"cell": {"a": 15.453, "b": 6.104, "c": 10.458, "beta": 102.92}, "sites": [["Rb", "4e", 0, 0.2437, 0.25], ["Rb", "8f", 0.1931, 0.269, 0.6521], ["H", "4a", 0, 0, 0], ["Se", "8f", 0.1168, 0.2232, 0.9637], ["O", "8f", 0.0059, 0.1706, 0.9429], ["O", "8f", 0.1275, 0.4519, 0.8883], ["O", "8f", 0.1555, 0.2396, 0.1225], ["O", "8f", 0.1578, 0.0129, 0.9004]], "relaxed_in": "r²SCAN", "starting_structure": "a calculated one from the Materials Project"}, "ground_state": {"method": "r²SCAN", "program": "dft", "energy_above_hull_meV_per_atom": 0, "magnetic_order": "none"}, "run_times": {"this_property": ["r²SCAN single point with electric field gradients (28 atoms, 100 k-points): 11 s on 16 vCPUs (AMD EPYC)."]}}